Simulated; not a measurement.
{"formula": "SrInAlF6", "space_group": "P312", "property": "infrared spectrum", "method": {"name": "r²SCAN, from the harmonic vibrations at Γ and the Born charges", "program": "dft", "known_error": "In our tests of r²SCAN on 200 measured infrared and Raman lines of 41 crystals, half of the frequencies were within 1.6% and nine in ten within 7%, soft ones worst, but no intensity was compared with a measurement."}, "notes": ["By symmetry, the optical modes are 3A1, seen in Raman spectra alone; 5A2, seen in infrared spectra alone; and 8E, seen in both Raman and infrared spectra.", "Only a few kinds of bond are examined in naming a mode's motion, so it may also stretch others.", "The lines are at their harmonic, transverse frequencies, and a negative one is imaginary. Stability away from Γ wasn't calculated. Intensities are areas, averaged over directions and for a mole of the formula as it's written. A relative one has the largest as 100, and is null where symmetry forbids the line. Brackets give the direction of the field that is absorbed. Only the main shares of the kinetic energy are given.", "The remaining notes are on the crystal's structure and ground state.", "The gap of a halide in r²SCAN is typically 25 to 35% too narrow, by our tests."], "caution": "Some of these results are doubtful; see the notes after them.", "structure": {"cell": {"a": 5.836, "c": 5.395}, "sites": [["Sr", "1a", 0, 0, 0], ["In", "1d", "1/3", "2/3", 0.5], ["Al", "1e", "2/3", "1/3", 0], ["F", "6l", 0.4063, 0.0798, 0.8085]], "relaxed_in": "r²SCAN", "starting_structure": "a calculated one from the Alexandria database"}, "values": {"infrared_active_lines": 13, "strongest_line_cm-1": null, "as_calculated_for_the_unstable_structure": {"strongest_line_cm-1": 555, "its_intensity_km_per_mol": 1111, "total_intensity_km_per_mol": 2745, "highest_polar_longitudinal_frequency_cm-1": 631, "lines": [{"frequency_cm-1": -44, "symmetry": "A2 (∥ c)", "relative_intensity": 2, "raman_active": false, "kinetic_energy": "F 67%, Sr 23%"}, {"frequency_cm-1": 52, "symmetry": "E (⊥ c)", "relative_intensity": 10, "raman_active": true, "kinetic_energy": "In 66%, F 21%"}, {"frequency_cm-1": 57, "symmetry": "A2 (∥ c)", "relative_intensity": 6, "raman_active": false, "kinetic_energy": "In 63%, Sr 19%, F 18%"}, {"frequency_cm-1": 111, "symmetry": "E (⊥ c)", "relative_intensity": 1, "raman_active": true, "kinetic_energy": "F 94%", "motion": "turns AlF₆ groups"}, {"frequency_cm-1": 158, "symmetry": "A2 (∥ c)", "relative_intensity": 9, "raman_active": false, "kinetic_energy": "F 62%, Sr 29%"}, {"frequency_cm-1": 203, "symmetry": "E (⊥ c)", "relative_intensity": 38, "raman_active": true, "kinetic_energy": "Sr 51%, F 47%"}, {"frequency_cm-1": 229, "symmetry": "A1", "relative_intensity": null, "raman_active": true, "kinetic_energy": "F 100%", "motion": "bends AlF₆ groups"}, {"frequency_cm-1": 246, "symmetry": "E (⊥ c)", "relative_intensity": 2, "raman_active": true, "kinetic_energy": "F 99%", "motion": "bends AlF₆ groups"}, {"frequency_cm-1": 331, "symmetry": "E (⊥ c)", "relative_intensity": 0, "raman_active": true, "kinetic_energy": "F 91%", "motion": "bends AlF₆ groups"}, {"frequency_cm-1": 347, "symmetry": "E (⊥ c)", "relative_intensity": 1, "raman_active": true, "kinetic_energy": "F 98%", "motion": "stretches Al–F antisymmetrically"}, {"frequency_cm-1": 377, "symmetry": "A1", "relative_intensity": null, "raman_active": true, "kinetic_energy": "F 100%", "motion": "bends AlF₆ groups"}, {"frequency_cm-1": 382, "symmetry": "A2 (∥ c)", "relative_intensity": 7, "raman_active": false, "kinetic_energy": "F 85%", "motion": "bends AlF₆ groups"}, {"frequency_cm-1": 389, "symmetry": "E (⊥ c)", "relative_intensity": 18, "raman_active": true, "kinetic_energy": "F 85%", "motion": "bends AlF₆ groups"}, {"frequency_cm-1": 518, "symmetry": "A1", "relative_intensity": null, "raman_active": true, "kinetic_energy": "F 100%", "motion": "stretches Al–F symmetrically"}, {"frequency_cm-1": 526, "symmetry": "A2 (∥ c)", "relative_intensity": 53, "raman_active": false, "kinetic_energy": "Al 65%, F 35%", "motion": "stretches Al–F antisymmetrically"}, {"frequency_cm-1": 555, "symmetry": "E (⊥ c)", "relative_intensity": 100, "raman_active": true, "kinetic_energy": "Al 67%, F 32%", "motion": "stretches Al–F antisymmetrically"}]}}, "ground_state": {"method": "r²SCAN", "program": "dft", "energy_above_hull_meV_per_atom": 128, "magnetic_order": "none"}, "notes_on_the_results": {"notes": ["No line or strength counts as a value, since the structure is unstable.", "The Born charges, as means over directions and each element's atoms, are 2.47 for Sr, 1.67 for In, 3.03 for Al and −1.19 for F. A line's dipole needn't follow from the mean Born charges, since their principal values run from −1.72 to −0.71 for F.", "An imaginary frequency means that in r²SCAN the crystal would distort along that vibration. Moving the atoms along the vibration at 44i cm⁻¹ would lower the space group to P3."]}, "run_times": {"this_property": ["r²SCAN DFPT Γ-point phonons, permittivity and Born charges with their ground state (9 atoms, 80 k-points, further k-points of its own for the field's response): 26 s on 16 vCPUs (Intel Xeon)."]}}